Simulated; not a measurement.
{"formula": "Co2O(PO4)", "space_group": "C2/c", "property": "orbital make-up of the electronic states", "method": {"name": "r²SCAN+U (U = 2.3 eV on Co), with Löwdin's projections of the states", "program": "our DFT code", "known_error": "In our tests on eleven compounds of Cr to Ni, VASP's U, which acts on other orbitals than our DFT code's, gave the d states 1 to 9 points more of the valence edge, in one made the lowest empty state another band's, and moved the d states' centre up by up to 0.4 eV and the anion's p down by up to 0.6 in the five where those were compared, while another choice of orbitals often changes a share by 10 to 60% of itself."}, "notes": ["Our DFT code projects the states on free atoms' orbitals, made orthogonal by Löwdin's method, and our own script averages over energy, so counts and shares are approximate.", "A shell's centre is the mean energy of the middle 80% of its filled states, over all its element's atoms, and its marks are the means around their 10% and 90% points. Its count includes its share of the bonds, so a formally empty shell has one too.", "What a shell has below the lowest energy that is counted, as in the 2s bands of N, O and F, is left out, so its count can be short.", "Energies are from the valence-band top, and states are counted down to −12 eV. A shell may have gaps between its marks, so its centre is a mean and needn't be a level. Weight in a distant band can pull a mark far out, and the centre too.", "The U lowers the filled states of the shell that it acts on and raises the empty ones, so these figures depend on its size.", "The shares of the highest filled and the lowest empty state are means over any states that are degenerate with them. Those within 0.3 eV can differ, since a flatter band nearby can outweigh that state.", "The rest of the states lies in shells that aren't named, such as most elements' outer s, or in no orbital, as between the atoms. Most metals' empty p shells aren't projected on, so their neighbours' counts and shares take in part of that weight.", "The remaining notes are on the crystal's structure and ground state.", "In our tests on oxides, the gap in r²SCAN with a U missed measured ones by 0.5 eV on average, and was about as often too wide as too narrow.", "r²SCAN+U can choose the wrong magnetic order, or give one to a crystal that really has none."], "caution": "The crystal's structure or ground state is in some doubt; see the notes after the results.", "values": {"filled_shells": {"Co 3d": {"electrons_per_atom": 7.0, "centre_eV": -3.67, "lower_mark_eV": -7.0, "upper_mark_eV": -0.6}, "P 3p": {"electrons_per_atom": 1.0, "centre_eV": -5.94, "lower_mark_eV": -7.7, "upper_mark_eV": -2.9}, "O 2p": {"electrons_per_atom": 5.1, "centre_eV": -3.6, "lower_mark_eV": -7.4, "upper_mark_eV": -1.1}}, "shares_within_0.3_eV_of_the_valence_band_top_percent": {"Co 3d": 53, "O 2p": 45, "the rest": 1}, "shares_within_0.3_eV_of_the_conduction_band_bottom_percent": {"Co 3d": 83, "O 2p": 16, "the rest": 1}, "shares_of_the_highest_filled_state_percent": {"O 2p": 56, "Co 3d": 42, "the rest": 2}, "shares_of_the_lowest_empty_state_percent": {"Co 3d": 86, "O 2p": 13, "the rest": 1}}, "structure": {"cell": {"a": 7.55, "b": 7.575, "c": 6.999, "beta": 120.05}, "sites": [["Co", "4a", 0, 0, 0], ["Co", "4c", 0.25, 0.25, 0], ["P", "4e", 0, 0.381, 0.25], ["O", "4e", 0, 0.9049, 0.25], ["O", "8f", 0.0322, 0.2614, 0.0927], ["O", "8f", 0.1878, 0.4978, 0.8664]], "relaxed_in": "r²SCAN+U (U = 2.3 eV on Co)", "starting_structure": "a calculated one from the Materials Project"}, "ground_state": {"method": "r²SCAN+U", "program": "our DFT code", "energy_above_hull_meV_per_atom": 20, "magnetic_order": "antiferromagnetic", "kind_of_order_is_decided_in_this_method": false}, "notes_on_the_results": {"notes": ["The remaining notes are on the crystal's structure and ground state.", "The electrons with a U may settle in several states, and this is the lowest that a search found in this cell."]}, "run_times": {"this_property": ["Our DFT code, r²SCAN+U single point with density of states (16 atoms, 100 k-points, 1,089-point k-mesh for the density of states, spin-polarised): 89 s on 16 vCPUs (AMD EPYC)."]}}